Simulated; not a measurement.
{"material": "amorphous Si₅₅Sr₂₃P₂₂ oxide", "family": "silicate glasses and oxynitrides", "design": {"base": "Si", "second": "Sr", "second_percent": 23, "third": "P", "third_percent": 22, "fourth": null, "fourth_percent": 0, "nitrogen": 0}, "nominal_atomic_percent": {"O": 65.28, "P": 7.64, "Si": 19.1, "Sr": 7.99}, "method": "One cell of this glass, which learned potentials quenched from the melt and DFT then relaxed. One cell's values scatter about the glass's. Springs kept the hot anions from pairing. So fast a quench leaves more disorder than a real glass has, and the composition may really crystallise or unmix. VASP then calculated the cells in r²SCAN+rVV10 at one k-point, without spin. A cell counts as relaxed if no force is over 0.15 eV/Å. A learned potential proposes how the ions follow a strain or a field, and directions in which it slides are pinned. That can leave one cell's modulus a fifth too high. The moduli are Voigt's averages, an upper bound. Neighbours are counted within 1.32 times the cation's usual distance to its three nearest anions, and their means are over the cations. The mean bond length averages each kind of bond's median. The formation energy is from the elements' crystals and molecules, whose runs had their own cutoff and k-meshes, with no correction. The electrons' responses are plain r²SCAN's. The spectrum is of independent electrons on a finer mesh, with the empty bands raised by HSE06's shift. Tauc's line is fitted where α is 30,000 to 200,000 per cm, and no gap is given where it ends well below the cells' lowest transitions. The index is at 633 nm, from ε∞ in a finite field, with that spectrum's dispersion.", "check_against_measurements": {"summary": "Against measurements on dense films and bulk glasses of oxides and oxynitrides, this method's mean error, and its root-mean-square error in a change, were: density 1% low and 5% (45 cases); Young's modulus 18% low and 21% (29 cases); index 1% high and 3% (34 cases); dielectric constant κ 3% low and 37% (76 cases); Tauc gap 13% low and 23% (31 cases, and 1 with no value). Over amorphous materials of all sorts, they were 1% high and 2% for 50 bond lengths, and 1% high and 13% for 53 coordination numbers. No formation energy or thermal conductivity was compared.", "properties": {"density": {"bar": "met", "least_change_taken_as_resolved": "12%"}, "Young's modulus": {"bar": "missed, with an error in a change of 21% (23% among films), against a bar of 11% and 64% for predicting no change", "least_change_taken_as_resolved": "26%"}, "refractive index": {"bar": "missed, with an error in a change of 4.1% among films, against a bar of 3.5% and 19% for predicting no change", "least_change_taken_as_resolved": "7%"}, "dielectric constant κ": {"bar": "missed, with an error in a change of 37% (45% among films), against a bar of 15% and 90% for predicting no change", "least_change_taken_as_resolved": "57%"}, "Tauc gap": {"bar": "missed, with an error in a change of 23%, against a bar of 9% and 39% for predicting no change", "least_change_taken_as_resolved": "26%"}, "mean bond length": {"bar": "missed, with an error in a change of 2.7% among films, against a bar of 2% and 22% for predicting no change", "least_change_taken_as_resolved": "4%"}, "mean coordination number": {"bar": "missed, with an error in a change of 13% (15% among films), against a bar of 10% and 69% for predicting no change", "least_change_taken_as_resolved": "17%"}}}, "atoms_in_the_cell": {"O": 66, "P": 8, "Si": 19, "Sr": 8}, "density_g_per_cm3": 2.792, "youngs_modulus_gpa": 58.932, "mean_coordination": 4.514, "mean_bond_length_angstrom": 1.898, "formation_energy_ev_per_atom": -2.937, "static_dielectric_constant": 5.61, "refractive_index": 1.527, "tauc_gap_ev": 6.897, "bulk_modulus_gpa": 37.5, "shear_modulus_gpa": 23.8, "electronic_dielectric_constant": 2.302, "hse06_gap_between_levels_at_gamma_ev": 5.516, "failures": [], "structure_from_the_learned_potential": {"cubic_cell_side_angstrom": 11.472, "positions_angstrom": {"O": [[8.952, 4.737, 8.924], [11.44, 3.22, 3.829], [3.763, 5.635, 5.429], [9.33, 0.477, 4.248], [9.898, 6.092, 5.496], [8.08, 0.178, 7.384], [1.617, 10.019, 6.961], [2.077, 10.727, 1.561], [5.697, 0.902, 6.466], [1.545, 8.223, 11.064], [4.379, 0.469, 1.576], [3.699, 11.237, 8.436], [4.643, 2.837, 0.769], [10.778, 0.707, 10.268], [4.716, 5.438, 8.648], [6.439, 7.448, 8.437], [8.492, 9.171, 8.928], [9.138, 10.744, 0.863], [7.364, 8.761, 1.52], [10.386, 2.298, 1.699], [0.475, 7.766, 6.089], [11.351, 10.834, 2.827], [1.348, 0.501, 8.734], [10.665, 9.421, 7.723], [1.911, 0.759, 3.763], [4.14, 8.11, 4.734], [6.231, 6.978, 2.793], [6.95, 1.743, 4.342], [4.167, 0.915, 10.672], [2.664, 7.335, 2.674], [3.968, 9.861, 11.403], [0.826, 5.177, 5.52], [6.268, 9.366, 10.241], [5.931, 0.682, 8.968], [10.197, 4.779, 2.226], [5.905, 10.743, 4.399], [1.83, 4.891, 3.088], [8.868, 2.314, 6.09], [6.012, 6.762, 5.667], [8.99, 3.09, 3.614], [10.948, 10.102, 5.237], [0.463, 6.122, 10.187], [9.15, 9.511, 3.241], [4.346, 1.58, 4.472], [8.576, 8.518, 6.517], [0.257, 2.956, 8.968], [2.043, 9.596, 3.937], [2.837, 5.986, 11.156], [0.795, 6.36, 1.1], [4.19, 9.475, 2.511], [8.566, 2.27, 8.784], [9.945, 8.271, 0.911], [6.236, 9.921, 7.637], [10.578, 1.002, 7.628], [6.937, 3.86, 7.729], [2.299, 3.06, 5.018], [6.465, 1.061, 0.344], [9.776, 7.138, 8.27], [4.192, 7.923, 9.63], [5.312, 7.653, 0.547], [7.132, 3.62, 10.296], [2.593, 0.856, 6.325], [4.104, 7.524, 7.081], [3.977, 2.294, 8.604], [0.252, 6.943, 3.623], [7.378, 6.345, 0.574]], "P": [[4.503, 6.899, 5.684], [6.639, 7.355, 1.411], [4.405, 0.986, 9.143], [9.392, 8.502, 7.792], [1.519, 6.713, 11.133], [7.829, 3.699, 8.964], [5.048, 1.433, 0.516], [10.283, 3.377, 2.724]], "Si": [[8.946, 9.333, 1.533], [4.819, 6.99, 8.462], [6.495, 0.039, 7.553], [1.24, 4.101, 4.361], [10.154, 10.604, 3.913], [5.733, 0.757, 4.807], [2.785, 1.519, 4.871], [1.461, 10.856, 3.075], [11.353, 6.527, 5.151], [9.074, 1.457, 7.447], [6.873, 8.976, 8.8], [3.241, 8.584, 3.47], [4.908, 8.702, 10.837], [11.463, 1.407, 9.007], [3.687, 10.493, 1.366], [0.242, 9.328, 6.439], [2.251, 11.38, 7.583], [1.366, 6.367, 2.599], [8.544, 1.861, 4.561]], "Sr": [[7.011, 8.719, 4.421], [11.417, 10.078, 11.312], [4.651, 3.763, 6.86], [8.838, 1.448, 11.467], [5.006, 4.905, 11.078], [11.343, 5.067, 8.164], [8.021, 5.941, 6.815], [9.824, 6.012, 0.163]]}}, "structure_relaxed_by_dft": {"cubic_cell_side_angstrom": 11.472, "positions_angstrom": {"O": [[8.944, 4.723, 8.915], [11.435, 3.22, 3.828], [3.746, 5.638, 5.448], [9.336, 0.477, 4.254], [9.887, 6.117, 5.49], [8.081, 0.179, 7.359], [1.611, 10.033, 6.978], [2.078, 10.722, 1.569], [5.692, 0.899, 6.454], [1.539, 8.233, 11.056], [4.379, 0.472, 1.57], [3.707, 11.244, 8.443], [4.659, 2.83, 0.762], [10.775, 0.696, 10.267], [4.698, 5.436, 8.645], [6.435, 7.444, 8.443], [8.485, 9.174, 8.926], [9.133, 10.748, 0.887], [7.365, 8.751, 1.532], [10.403, 2.278, 1.701], [0.481, 7.771, 6.093], [11.349, 10.818, 2.834], [1.366, 0.546, 8.732], [10.66, 9.413, 7.733], [1.899, 0.752, 3.775], [4.144, 8.094, 4.732], [6.209, 6.974, 2.783], [6.957, 1.741, 4.342], [4.187, 0.905, 10.669], [2.674, 7.331, 2.664], [3.961, 9.863, 11.405], [0.815, 5.181, 5.511], [6.262, 9.377, 10.241], [5.944, 0.681, 8.959], [10.21, 4.763, 2.208], [5.913, 10.735, 4.39], [1.825, 4.892, 3.077], [8.884, 2.325, 6.084], [6.007, 6.744, 5.672], [8.998, 3.083, 3.594], [10.944, 10.103, 5.25], [0.465, 6.13, 10.185], [9.149, 9.498, 3.252], [4.346, 1.57, 4.453], [8.576, 8.524, 6.521], [0.215, 2.973, 8.97], [2.044, 9.586, 3.943], [2.832, 6.005, 11.154], [0.793, 6.376, 1.093], [4.198, 9.478, 2.516], [8.561, 2.261, 8.781], [9.942, 8.267, 0.911], [6.232, 9.917, 7.626], [10.583, 0.993, 7.627], [6.928, 3.843, 7.735], [2.3, 3.063, 5.008], [6.468, 1.045, 0.343], [9.757, 7.141, 8.281], [4.187, 7.93, 9.624], [5.317, 7.658, 0.54], [7.132, 3.616, 10.298], [2.612, 0.863, 6.326], [4.109, 7.535, 7.077], [4.005, 2.302, 8.614], [0.256, 6.951, 3.621], [7.375, 6.348, 0.574]], "P": [[4.501, 6.893, 5.689], [6.633, 7.354, 1.409], [4.422, 0.989, 9.144], [9.384, 8.504, 7.795], [1.515, 6.726, 11.131], [7.824, 3.685, 8.965], [5.057, 1.428, 0.511], [10.292, 3.365, 2.713]], "Si": [[8.944, 9.328, 1.545], [4.812, 6.99, 8.461], [6.496, 0.038, 7.539], [1.238, 4.102, 4.356], [10.15, 10.597, 3.921], [5.735, 0.753, 4.794], [2.788, 1.521, 4.867], [1.46, 10.848, 3.083], [11.35, 6.539, 5.15], [9.08, 1.457, 7.441], [6.865, 8.979, 8.799], [3.249, 8.579, 3.47], [4.9, 8.707, 10.834], [11.457, 1.414, 9.012], [3.689, 10.494, 1.37], [0.242, 9.332, 6.451], [2.26, 11.396, 7.589], [1.367, 6.373, 2.592], [8.549, 1.866, 4.556]], "Sr": [[7.009, 8.698, 4.425], [11.423, 10.089, 11.338], [4.655, 3.756, 6.855], [8.833, 1.444, 11.472], [5.005, 4.905, 11.091], [11.343, 5.087, 8.163], [8.017, 5.932, 6.828], [9.818, 6.01, 0.147]]}}, "run_times": ["melt and quench on the learned potential PET-MAD-S 1.6 (with VASP's single points, to correct its pressure), 6 runs (99 to 104 atoms): 5,033 to 8,420 s each on 4 vCPUs (AMD EPYC).", "r²SCAN+rVV10 relaxation in VASP, 6 runs (99 to 104 atoms): 339 to 1,583 s each on 16 vCPUs (AMD EPYC).", "r²SCAN response to a field in VASP, 4 runs (101 to 104 atoms): 1,053 to 2,381 s each on 16 vCPUs (AMD EPYC).", "r²SCAN response to a field in VASP (again, by damped steps, as the Born charges had missed their sum rule) (101 atoms): 1,800 s on 16 vCPUs (AMD EPYC).", "r²SCAN+rVV10 force constants in VASP, 4 runs (101 to 104 atoms): 532 to 828 s each on 16 vCPUs (AMD EPYC, Intel Xeon).", "r²SCAN+rVV10 elastic constants in VASP, 6 runs (99 to 104 atoms): 692 to 3,569 s each on 16 vCPUs (AMD EPYC).", "HSE06 levels in VASP, 4 runs (101 to 104 atoms): 144 to 284 s each on 16 vCPUs (AMD EPYC).", "r²SCAN optical spectrum in VASP, 4 runs (101 to 104 atoms): 669 to 1,209 s each on 16 vCPUs (AMD EPYC)."]}